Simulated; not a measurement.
{"formula": "LiNbO3", "space_group": "R3c", "property": "point defect", "of": {"defect": "interstitial H"}, "method": {"name": "r²SCAN supercell at one k-point, searched from several starting structures in PBEsol, corrected for its size, and set against HSE06's band edges, with the energies of the states that are stable or nearly so from a larger supercell of 190 atoms", "program": "VASP 6.6.1, with our DFT code for the band edges and the permittivity, and pydefect 0.10.1 for the correction", "known_error": "This sort of defect wasn't checked systematically, but donors' levels deeper than 0.1 eV were 0.4 eV from measured ones on average, and anion vacancies' 0.6 eV; formation energies were 0.5 eV off for Schottky and Frenkel pairs, nearly all in halides, and a like calculation of neutral oxygen vacancies was 0.8 eV off; those tests had no larger supercell."}, "notes": ["Charges from +1 to −1 were calculated, in a supercell of 80 atoms whose images lie 10.3 Å apart. There, at one mean-value k-point, away from Γ, VASP relaxed 13 defect structures with PBEsol, and then, with r²SCAN, the best at each charge that the defect held. A relaxation stops, often at its first step in the second functional, once it is predicted to gain under 4 meV more in the first or 8 meV in the second, and that gain is counted. One that runs out of steps may have up to 50 meV left. The size correction (after Kumagai and Oba) uses a static permittivity of 24 to 39 by axis.", "The remaining notes are on the crystal's structure and ground state.", "In a wide-gap oxide of Ti, V, Nb, Ta, Mo or W, the gap in r²SCAN is typically 0 to 15% below the measured edge of absorption, by our tests."], "caution": "Some of these results are doubtful; see the notes after them.", "structure": {"cell": {"a": 5.137, "c": 13.885}, "sites": [["Li", "6a", 0, 0, 0], ["Nb", "6a", 0, 0, 0.2178], ["O", "18b", 0.0448, 0.3436, 0.2808]], "relaxed_in": "r²SCAN", "starting_structure": "a measured one from the Crystallography Open Database"}, "values": {"host_band_gap_eV": 5.03, "stable_charges": [1, 0, -1], "transition_levels": [{"charges": "+1/0", "above_valence_band_eV": 4.32, "below_conduction_band_eV": 0.72, "kind": "electron localised at the defect"}, {"charges": "0/-1", "above_valence_band_eV": null, "below_conduction_band_eV": null}], "formation_energy_with_fermi_level_at_valence_band_top_eV": {"+1": -2.62, "0": 1.7, "-1": 6.31}, "formation_energy_with_fermi_level_in_mid_gap_eV": -0.1, "growth_for_these_energies": {"favours_the_defect": "most", "chemical_potentials_from_elements_at_0_K_eV": {"H": -0.71}, "in_equilibrium_with": ["H₂ gas at 1000 K and 1 bar"]}, "unpaired_electrons": {"+1": 0, "0": 1, "-1": 0}, "capture_of_a_carrier": {"charge_before": 0, "captures": "hole", "zero_phonon_line_eV": 4.32, "relaxation_energy_eV": 0.68, "mean_phonon_energy_meV": 89, "huang_rhys_factor": 7.7, "classical_barrier_to_nonradiative_capture_eV": 4.84, "emission_peak_if_radiative_eV": 3.63, "emission_width_at_300_K_eV": 0.6}}, "ground_state": {"method": "r²SCAN", "program": "our DFT code", "energy_above_hull_meV_per_atom": 0, "magnetic_order": "none"}, "notes_on_the_results": {"notes": ["Aligned by the mean electrostatic potential, HSE06's valence-band top lies 0.72 eV below r²SCAN's, and its conduction-band bottom 0.37 eV above r²SCAN's, whose gap is 3.94 eV with the supercell's settings. Unless it is said below, a deep level stays put while those edges move, so its depth changes by that edge's shift.", "With r²SCAN, VASP also relaxed the states that are stable or nearly so in a larger supercell, of 190 atoms whose images lie 13.7 Å apart, and corrected them likewise. That changed their energies by −0.01 eV at +1, 0.00 eV at 0 with the electron trapped, 0.00 eV at 0 with the electron trapped in another way and −0.01 eV at −1. The results include those changes, while the structures, the relaxation that follows a capture and any other state's energy are the first cell's. Counting from the valence-band top, the first cell alone gave (+1/0) at 4.31 eV; (0/−1) unsettled at 4.62 eV.", "At the level (+1/0) the electron is localised on a single Nb (one with 6 O neighbours). Its energy is taken from the orbital that it fills, in the distorted cell with that orbital empty, since r²SCAN would spread it out, and moves with the conduction-band bottom from r²SCAN to HSE06. The level (0/−1) isn't settled, since if the localised electron comes out too deep, it comes out too near the conduction band. The crossing (+1/−1) doesn't depend on that, and lies 4.46 eV above the valence-band top.", "At a charge of +1, it has 1 O at 0.99 Å. At a charge of −1, it has 1 Nb at 1.71 Å and 1 Li at 2.00 Å. At a charge of 0 the defect has the localised electron. 62% of its orbital is on one Nb, with 10% on another Nb nearby. The first Nb's 6 bonds to O, of 1.87 to 2.15 Å, lengthen by between 0.00 and 0.11 Å.", "At a charge of 0 the defect can capture a hole from the valence-band top, which frees 4.32 eV. The atoms then move, by 1.5 amu^½ Å in mass-weighted distance, and give 0.68 eV to phonons, so the emission peaks at 3.63 eV. Of that relaxation, 0.31 eV is the correction for the cell's size, mostly for the ions' polarisation beyond it. The motion and its forces are only those within the cell. By the forces that set off that motion, the phonons' mean energy is 89 meV, and so the Huang–Rhys factor is 7.7. That makes the band 0.58 eV wide at half its height in the cold, and 0.60 eV at 300 K. The two states' parabolas cross 4.8 eV up, which is the classical barrier to capture without light. Any error in HSE06's gap passes into these energies. Stiff modes rule the phonons' mean energy, so the Huang–Rhys factor is a lower bound. The hole is taken from its band's edge, though by this method it first traps itself in this crystal, by 0.73 eV, which would lower the zero-phonon line by as much. In our tests in GaN, this method's emission peaks were 0.15 to 0.9 eV too low.", "By this method an electron also traps itself in the perfect crystal, by 0.37 eV, so no more than the rest of its depth binds it to the defect.", "These numbers aren't settled, and are only for information. Counted from the valence-band top, the runs put the level (0/−1) at 4.61 eV.", "H₂ is taken as no richer than at 1000 K and 1 bar, and all else is at 0 K. Steam and hydrogen's other gaseous compounds are counted only as solids at 0 K, so in a crystal that hydrogen reduces easily the true formation energy is higher. With the Fermi level less than 2.62 eV above the valence-band top its energy is below zero, so it would form until it had pushed the Fermi level back.", "The charge 0 is stable by only 0.15 eV, which is within this method's error, so it may not be stable at all. Only its likeliest places were calculated, so a lower one may have been missed. Only the nearest neighbours are listed, so longer bonds may be left out. In such a compound of Nb, HSE06's gap may be too wide as well as too narrow, and the levels' depths err with it. The edges' error also passes into the formation energies of charged states, and of those with a shallow or localised carrier."]}, "run_times": {"this_property": ["Our DFT code, r²SCAN single point (10 atoms, 108 k-points): 6 s on 4 vCPUs (AMD EPYC).", "Our DFT code, HSE06 single point with band energies (10 atoms, 4×4×4 k-mesh, bands at 5 k-points): 23 s on 16 vCPUs (AMD EPYC).", "Our DFT code, r²SCAN single point with band energies (10 atoms, 6×6×6 k-mesh, bands at 4 k-points): 8 s on 4 vCPUs (AMD EPYC).", "Our DFT code, r²SCAN DFPT Γ-point phonons, permittivity and Born charges with their ground state (10 atoms, 108 k-points, 108-point k-mesh for the density and further k-points of its own for the field's response): 26 s on 4 vCPUs (AMD EPYC 9R45).", "pydefect, finite-size charge corrections, 25 runs: 2 to 3 s each on 4 vCPUs, summing to 59 s.", "Its runs, timed or not, include those on the perfect crystal, and any on an element, but not those behind its hull of competing phases."]}}